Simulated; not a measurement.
{"formula": "Nb2MoO6", "space_group": "C2/m", "property": "Bader charges", "method": {"name": "r²SCAN+U (U = 2.7 eV on Mo), with Bader's analysis of the density", "program": "our DFT code", "known_error": "In our tests on over 100 crystals, our DFT code's and VASP's mean charges of an element differed by 0.01 e in the median, and by about 0.3 e at most, in perchlorates, where our DFT code's match a calculation with all the electrons."}, "notes": ["Sites are numbered by element in the order of the structure's list, and are given only where an element's atoms differ by 0.05 e or more.", "A range is over the atoms of one site, which the magnetic order or its distortion makes unlike.", "A Bader charge is not an oxidation state: in a salt it's usually smaller, and in an alloy it also counts how the atoms share the space.", "Our own script averages the atoms' charges, and gives any maximum of the density on a bond between two like atoms of a non-metal or metalloid to those atoms.", "The remaining notes are on the crystal's structure and ground state.", "The gap in r²SCAN+U may be too narrow, but a U on Mo or W can also open a gap in a crystal that is really a metal.", "r²SCAN+U can choose the wrong magnetic order, or give one to a crystal that really has none."], "caution": "The crystal's structure or ground state is in some doubt; see the notes after the results.", "values": {"mean_charges_e": {"Nb": 2.65, "Mo": 2.05, "O": -1.22}, "charges_of_unlike_sites_e": {"Nb": {"from": 2.5, "to": 2.78}, "O1": -1.21, "O2": -1.26, "O3": -1.2}, "mean_basin_volumes_Å3": {"Nb": 9.8, "Mo": 12.2, "O": 11.0}}, "structure": {"cell": {"a": 15.665, "b": 3.231, "c": 4.005, "beta": 104.56}, "sites": [["Nb", "4i", 0.3292, 0, 0.3425], ["Mo", "2a", 0, 0, 0], ["O", "4i", 0.1139, 0, 0.8097], ["O", "4i", 0.2671, 0, 0.754], ["O", "4i", 0.4355, 0, 0.7101]], "relaxed_in": "r²SCAN+U (U = 2.7 eV on Mo)", "starting_structure": "a calculated one from the Alexandria database"}, "ground_state": {"method": "r²SCAN+U", "program": "our DFT code", "energy_above_hull_meV_per_atom": 85, "magnetic_order": "ferrimagnetic"}, "notes_on_the_results": {"notes": ["The remaining notes are on the crystal's structure and ground state.", "The lowest calculated mixture of competing phases rests on the fitted energy of Mo, with which that metal's compounds are usually off by 0.1 eV for each of its atoms, and seldom by over 0.3. Alloys and other metal-rich compounds of Mo are left out in r²SCAN+U, and one of them might lower the mixture.", "A distortion to a lower symmetry shifts atoms by up to 0.08 Å, which is averaged out in the structure that is given.", "A U works against bonds between atoms of Mo or W, and favours moments in their place: in our tests with r²SCAN, it removed the pairs of MoO₂'s measured structure, and took the real La₂Mo₂O₇ from 9 to 67 meV per atom above the hull. Here such atoms have moments and lie near enough to bond, so those moments, the structure and any gap may be false, and the crystal may seem more stable than it is."]}, "run_times": {"this_property": ["Our DFT code, r²SCAN+U single point with Bader charges (36 atoms, 120 k-points, spin-polarised): 1.8 min on 16 vCPUs (AMD EPYC)."]}}